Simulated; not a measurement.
{"formula": "MgPt3O8", "space_group": "R-3m", "property": "one free layer's structure and bands, and the energy to peel it off the crystal", "method": {"name": "r²SCAN+rVV10", "program": "dft", "known_error": "In our tests its exfoliation energies lay within the wide scatter of measurements for three crystals and 35% under the one measurement for a fourth, and of gapless layers only graphene has been compared, whose work function it put 0.3 eV too low."}, "notes": ["The layer's values leave out spin–orbit coupling.", "The shortest contact between the crystal's layers is O–O.", "The layer was relaxed with about 14 Å of vacuum between its images, keeping its symmetry, and wasn't tested for distortions or unstable vibrations. Its cell is converged to about 0.3% by its stress, with any steps made between relaxations in fixed cells.", "The space group and the ground state are the bulk crystal's, as are the sizes of the errors in the later notes, though their warnings about the method hold for the layer too."], "caution": "Some of these results are doubtful; see the notes after them.", "values": {"exfoliation_energy_meV_per_Å2": 26.5, "exfoliation_energy_meV_per_atom": 73, "exfoliation_energy_from_a_better_stacking_meV_per_Å2": 27.5, "layer_band_gap_eV": 0.0, "layer_work_function_eV": 7.61, "layer_magnetic_order": "none", "layer_thickness_between_outermost_nuclei_Å": 1.97, "layer_strain_when_freed_percent": -0.3, "layer_spacing_in_the_crystal_Å": 4.22, "shortest_contact_between_layers_Å": 2.88}, "structure": {"free_layer": {"layer_group_in_its_standard_setting": "p-3m1", "cell": {"a": 6.154, "b": 6.154, "gamma": 120.0}, "columns": ["element", "x", "y", "height_Å"], "atoms": [["Mg", 0.0, 0.0, 0.0], ["Pt", 0.0, 0.5, 0.0], ["Pt", 0.5, 0.0, 0.0], ["Pt", 0.5, 0.5, 0.0], ["O", 0.6667, 0.3333, -0.986], ["O", 0.1755, 0.3509, -0.945], ["O", 0.1755, 0.8245, -0.945], ["O", 0.6491, 0.8245, -0.945], ["O", 0.3509, 0.1755, 0.945], ["O", 0.8245, 0.1755, 0.945], ["O", 0.8245, 0.6491, 0.945], ["O", 0.3333, 0.6667, 0.986]], "relaxed_in": "r²SCAN+rVV10"}, "bulk_crystal": {"cell": {"a": 6.172, "c": 12.656}, "sites": [["Mg", "3a", 0, 0, 0], ["Pt", "9e", 0.5, 0, 0], ["O", "6c", 0, 0, 0.2558], ["O", "18h", 0.1576, 0.8424, 0.5924]], "relaxed_in": "r²SCAN+rVV10", "starting_structure": "a calculated one from the Alexandria database"}}, "ground_state": {"method": "r²SCAN+rVV10", "program": "dft", "energy_above_hull_meV_per_atom": 155, "magnetic_order": "none"}, "notes_on_the_results": {"notes": ["By an estimate from runs of rigid layers, the crystal would gain 1.1 meV/Å² by sliding its layers to another stacking.", "The layer's bands touch or nearly do, so in this method any gap is under 0.05 eV.", "The remaining notes are on the crystal's structure and ground state.", "The ground state's bands, in r²SCAN+rVV10, touch or overlap only slightly, and that functional can close a real gap."]}, "run_times": {"this_property": ["r²SCAN+rVV10 single point, 10 runs (12 atoms): from 7 s to 28 s (both of those: 1,296 k-points) on 16 vCPUs (AMD EPYC), summing to 2.8 min.", "r²SCAN+rVV10 single point, 2 runs (12 atoms, 81 k-points, cell with vacuum): 14 to 16 s each on 4 vCPUs (AMD EPYC).", "r²SCAN+rVV10 relaxation in a fixed cell, 3 runs (12 atoms, 81 k-points, cell with vacuum): from 8 s (3 steps) to 9 s (4 steps) on 16 vCPUs (AMD EPYC), summing to 25 s.", "r²SCAN+rVV10 single point with band energies (12 atoms, 81 k-points, bands at 76 k-points, cell with vacuum): 12 s on 16 vCPUs (AMD EPYC).", "r²SCAN+rVV10 single point with band energies (12 atoms, 81 k-points, bands at 8 k-points, cell with vacuum): 16 s on 4 vCPUs (AMD EPYC).", "Together these used 58 vCPU-minutes."]}}